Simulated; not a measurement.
{"formula": "CaPtP", "space_group": "Pmc2_1", "property": "Seebeck coefficient against doping and temperature", "of": {"carriers": "holes"}, "method": {"name": "Boltzmann equation at a constant relaxation time, on HSE06's bands with spin–orbit coupling, as our own script fitted them to its levels and r²SCAN's", "program": "The DFT code and BoltzTraP2 26.3.1", "known_error": "In our tests on five undoped semimetals at 300 K, it had the wrong sign in two, and missed the measured coefficients by 8 to 79 μV/K, while it gave another, Fe₂VAl, a false gap of about 1 eV. In later tests with the DFT code on ScAs and WSi₂, whose bands overlap by over 1 eV, it had the right signs, and missed their small coefficients by up to 7 μV/K. Our only test on a doped crystal whose bands overlap by over 0.1 eV in r²SCAN was Cu₃SbSe₄, which is really a semiconductor, and there it missed measured coefficients by up to 370 μV/K. Our checks add no k-points between the lines that a note describes, so a value can occasionally be off by several times what they show, above all where many bands cross near an edge, as in a supercell."}, "notes": ["Each mass is that of one parabolic band with as many holes and the same conductivity or Seebeck coefficient. Those are of the holes alone, and count the undoped crystal's own among them.", "The values without an axis are for grains of all orientations side by side.", "While one sign of carrier conducts, the coefficient depends on how the relaxation time changes with energy, and not on its length. The second set of values has scattering in proportion to the density of states, which in doped crystals missed measurements by more, nearly always falling short, and sometimes had the wrong sign. Among undoped semimetals it had the measured sign in CoSi, NbP, NbAs, TaAs and ScAs, but on r²SCAN's bands not in Fe₂VAl.", "Doping only moves the Fermi level in the static crystal's bands, which is crude at 10²¹ per cm³. Phonon drag and polarons are left out, and whether the crystal can be so doped or so heated isn't calculated."], "caution": "Some of these results are doubtful; see the notes after them.", "values": {"net_doping_per_cm3": [1e+18, 1e+19, 1e+20, 1e+21], "seebeck_coefficient_microvolt_per_K": {"300 K": [-16, 22, 60, 17], "600 K": [-18, -2, 86, 38], "900 K": [-25, -16, 59, 59]}, "seebeck_coefficient_with_scattering_by_density_of_states_microvolt_per_K": {"300 K": [null, 65, 27, 7], "600 K": [45, 49, 42, 8], "900 K": [29, 31, 37, 7]}, "seebeck_coefficient_by_axis_microvolt_per_K": {"a": {"300 K": [-82, -37, 62, 22], "600 K": [-87, -69, 75, 45], "900 K": [-90, -81, 23, 66]}, "b": {"300 K": [-11, 25, 58, null], "600 K": [-14, 0, 73, null], "900 K": [-27, -20, 37, 23]}, "c": {"300 K": [98, 106, 63, 23], "600 K": [114, 119, 115, 46], "900 K": [119, 123, 137, 69]}}, "conductivity_over_relaxation_time_1e18_per_ohm_m_s": {"300 K": [1.7, 1.7, 5.4, 26], "600 K": [3.7, 3.7, 5.6, 26], "900 K": [6.2, 6.2, 7.0, 25]}, "conductivity_over_relaxation_time_by_axis_1e18_per_ohm_m_s": {"a": {"300 K": [1.9, 1.8, 4.9, 35], "600 K": [4.5, 4.4, 5.4, 34], "900 K": [8.1, 7.9, 7.8, 32]}, "b": {"300 K": [2.0, 2.1, 6.5, null], "600 K": [4.3, 4.4, 6.5, null], "900 K": [6.7, 6.7, 7.4, 14]}, "c": {"300 K": [1.0, 1.2, 4.9, 32], "600 K": [2.2, 2.4, 5.0, 31], "900 K": [3.7, 3.9, 5.7, 30]}}, "undoped_seebeck_coefficient_microvolt_per_K": {"300 K": -21, "600 K": -20, "900 K": -26}, "undoped_seebeck_coefficient_with_scattering_by_density_of_states_microvolt_per_K": {"300 K": null, "600 K": 45, "900 K": 29}, "undoped_seebeck_coefficient_by_axis_microvolt_per_K": {"a": {"300 K": -86, "600 K": -89, "900 K": -91}, "b": {"300 K": -16, "600 K": -16, "900 K": -28}, "c": {"300 K": 97, "600 K": 113, "900 K": 118}}, "undoped_conductivity_over_relaxation_time_1e18_per_ohm_m_s": {"300 K": 1.7, "600 K": 3.7, "900 K": 6.2}, "undoped_conductivity_over_relaxation_time_by_axis_1e18_per_ohm_m_s": {"a": {"300 K": 1.9, "600 K": 4.6, "900 K": 8.1}, "b": {"300 K": 2.0, "600 K": 4.3, "900 K": 6.7}, "c": {"300 K": 1.0, "600 K": 2.2, "900 K": 3.7}}, "undoped_carriers_of_each_sign_per_cm3": {"300 K": 1.5e+19, "600 K": 3.8e+19, "900 K": 7e+19}, "fermi_level_below_the_valence_band_top_eV": {"300 K": [0.04, 0.05, 0.17, 0.51], "600 K": [0.06, 0.07, 0.16, 0.5], "900 K": [0.07, 0.08, 0.14, 0.49]}, "conductivity_mass_in_electron_masses": {"300 K": [0.44, 0.45, 0.52, 1.1], "600 K": [0.51, 0.52, 0.57, 1.1], "900 K": [0.6, 0.61, 0.65, 1.1]}, "seebeck_mass_in_electron_masses": {"300 K": [0.41, 0.41, 0.45, 0.57], "600 K": [0.45, 0.45, 0.48, 0.63], "900 K": [0.49, 0.5, 0.52, 0.68]}, "highest_power_factor_over_relaxation_time_1e10_W_per_m_K2_s": {"300 K": 2.0, "600 K": 5.9, "900 K": 10}, "doping_at_that_power_factor_per_cm3": {"300 K": 8e+19, "600 K": 3e+20, "900 K": 5e+20}, "seebeck_coefficient_at_that_power_factor_microvolt_per_K": {"300 K": 67, "600 K": 75, "900 K": 81}, "overlap_of_these_bands_eV": 0.02}, "structure": {"cell": {"a": 4.354, "b": 8.324, "c": 6.532}, "sites": [["Ca", "2a", 0, 0.087, 0], ["Ca", "2a", 0, 0.373, 0.4349], ["Pt", "2b", 0.5, 0.1576, 0.6855], ["Pt", "2b", 0.5, 0.332, 0.0663], ["P", "2b", 0.5, 0.1165, 0.3168], ["P", "2b", 0.5, 0.4283, 0.7393]], "relaxed_in": "r²SCAN", "starting_structure": "a calculated one from the Materials Project"}, "ground_state": {"method": "r²SCAN", "program": "dft", "energy_above_hull_meV_per_atom": 0, "magnetic_order": "none"}, "notes_on_the_results": {"notes": ["The bands are r²SCAN's, corrected by a fit to HSE06's own levels at 39 k-points. Near the edges the fit misses a point that is left out of it by about 4 meV, on average.", "The bands have an overlap of 0.02 eV, against an overlap of 0.23 eV in r²SCAN with spin–orbit coupling. A narrow gap or an overlap can change much with the method, and these results with it. HSE06 was made self-consistent on a thin k-mesh, which can widen a narrow gap by about 0.05 eV.", "Within 0.3 eV of their top, the valence bands have maxima at a point near k = (0, 0.23, 0) (2 valleys, with one spin) and at a point near k = (0, 0.25, 0) (2 valleys, with one spin, 0.28 eV lower). Here k is in the reciprocal axes of the conventional cell. Valleys with a barrier of under 15 meV between them count as one. Where the coupling parts the spins, a valley that is named for a point may lie beside it. Where two bands cross, the interpolation can make the crossing look like a valley.", "The sums count the calculated bands' states within 1.2 eV of the band edges, with BoltzTraP2's limit on the Fermi function's argument (fd._FD_XMAX) set to 60. For the second set, our script finds the mean squared velocity at each energy in bins of 0.005 meV, on up to eight randomly shifted k-meshes.", "BoltzTraP2 interpolated the bands from 626 k-points that symmetry leaves distinct, and misses further points near the edges by about 2 meV. The crystal's lattice planes lie up to 8.3 Å apart, so each k-point near a band edge was put on a line of 12 across the zone, at right angles to those planes. As a check, the sums were repeated with lines of half as many, and with a Fourier series that is smoother from one line to the next, and on a coarser mesh of the interpolated bands, each time with other random shifts. That changes the given tables of Seebeck coefficients and conductivities by 5% or less, with a coefficient's size taken as at least 86 μV/K and at most 500. Any that it changes by over 5%, or doesn't give, is null, as is an axis's coefficient wherever its conductivity is. So is any mass or power factor that rests on one, or itself changes by over 10%, or whose best doping isn't settled.", "If the real crystal has a gap, even HSE06 may leave it too narrow or closed, since the structure was relaxed without one, which can move the bonds that set it.", "The undoped crystal's own electrons and holes change the coefficient by 10 μV/K or more up to 10¹⁹ per cm³ at 300 K, up to 10²⁰ at 600 K and up to 10²⁰ at 900 K, and the second set's often at heavier doping and lower temperature too. Those values, of which some even have their sign reversed, hang on the overlap, and on giving electrons and holes the same relaxation time.", "The undoped values hang on the overlap, and the coefficient above all on the assumption that electrons and holes have the same relaxation time. At 600 and 900 K the two sets disagree even in its sign, so the bands alone don't settle it.", "The highest power factor is sought among the dopings of 10¹⁷ to 10²¹ per cm³ that give the coefficient the carriers' own sign, and leave the Fermi level within 0.5 eV of the overlap. At 300, 600 and 900 K its coefficient is under 100 μV/K in size, so the carriers' own conduction of heat would leave a poor thermoelectric.", "The remaining notes are on the crystal's structure and ground state.", "The ground state's bands, in r²SCAN, touch or overlap only slightly, and that functional can close a real gap."]}, "run_times": {"this_property": ["r²SCAN+SOC single point with band energies, 14 runs (12 atoms, 224 k-points): from 42 s (bands at 4 k-points) to 3.5 min (bands at 91 k-points) on 16 vCPUs, summing to 24 min.", "Gaussian-process model of a hybrid's correction to the bands, 3 runs: 1 to 2 s each on 4 vCPUs (Intel Xeon), summing to 5 s.", "HSE06+SOC single point with band energies, 2 runs (12 atoms, 16 k-points, light settings): 4.3 min (bands at 12 k-points) and 6.0 min (bands at 18 k-points) on 16 vCPUs (AMD EPYC).", "BoltzTraP2, band interpolation and Boltzmann transport, 4 runs (12 atoms, 16 bands): from 27 s to 71 s (both of those: 626 irreducible k-points) on 4 vCPUs (AMD EPYC), summing to 2.6 min.", "BoltzTraP2, band interpolation and search for valleys (12 atoms, 16 bands, 267 irreducible k-points): 6 s on 4 vCPUs (AMD EPYC).", "Together these used 9.4 vCPU-hours."]}}